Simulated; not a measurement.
{"formula": "LaEuTe2", "space_group": "R-3m", "property": "band gap", "method": {"name": "HSE06, without phonons or spin–orbit coupling", "program": "dft", "known_error": "In our tests HSE06 left no gap in two magnets that are measured to have one of about 1 eV or more."}, "notes": ["The calculation keeps the crystal's symmetry, so it could miss a gap that needs orbitals or charges to order, or atoms to pair.", "The remaining notes are on the crystal's structure and ground state.", "r²SCAN puts Eu's filled 4f levels too high, which narrows the gap of a compound of divalent Eu or closes it, and its volume can be 5% too small."], "caution": "The crystal's structure or ground state is in some doubt; see the notes after the results.", "values": {"band_gap_eV": 0.0}, "structure": {"cell": {"a": 4.556, "c": 22.546}, "sites": [["La", "3a", 0, 0, 0], ["Eu", "3b", 0, 0, 0.5], ["Te", "6c", 0, 0, 0.2491]], "relaxed_in": "r²SCAN+rVV10", "starting_structure": "a calculated one from the Alexandria database"}, "ground_state": {"method": "r²SCAN+rVV10", "program": "dft", "energy_above_hull_meV_per_atom": 9, "band_gap_eV": 0.0, "band_gap_with_spin_orbit_eV": 0.0, "magnetic_order": "antiferromagnetic", "kind_of_order_is_decided_in_this_method": false}, "notes_on_the_results": {"notes": ["The remaining notes are on the crystal's structure and ground state.", "The magnetic order is undecided, since the lowest states are too close to rank with confidence.", "r²SCAN+rVV10 can choose the wrong magnetic order in a metal."]}, "run_times": {"this_property": ["HSE06 single point with band energies (8 atoms, 100 k-points, bands at 8 k-points, spin-polarised): 1.9 min on 16 vCPUs (Intel Xeon).", "HSE06 single point with band energies (8 atoms, 100 k-points, bands at 8 k-points, spin-polarised): 42 s on 32 vCPUs (AMD EPYC).", "PBEsol+U single point, 2 runs (8 atoms, 16 k-points, spin-polarised): 7 to 9 s each on 4 vCPUs (Intel Xeon).", "PBEsol+U search for the lowest filling of the orbitals (8 atoms, 16 k-points, spin-polarised, light settings): 40 s on 4 vCPUs (Intel Xeon).", "Together these used 57 vCPU-minutes."]}}